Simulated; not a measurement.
{"formula": "Cu6Se2S", "space_group": "C2/m", "property": "band gap", "method": {"name": "HSE06, without phonons or spin–orbit coupling, but for the values that name the coupling", "program": "dft", "known_error": "In our tests on 80 compounds of Cu or Ag, HSE06 missed the measured gap by 0.35 eV on average, and was usually too narrow."}, "notes": ["HSE06's band edges were sought on its k-mesh, at points where the ground state's bands lie at or near their edges, and where its own levels pointed to a narrower gap. So a place that symmetry doesn't fix is usually taken from those bands, and is only rough.", "The change that spin–orbit coupling makes to the gap is from HSE06 made self-consistent with it.", "Coordinates of k are in the reciprocal axes of the conventional cell.", "The remaining notes are on the crystal's structure and ground state.", "r²SCAN puts Cu's and Ag's filled d levels too high, so such a compound's gap is typically 0.6 to 1.1 eV too narrow, and can close."], "structure": {"cell": {"a": 12.662, "b": 3.872, "c": 7.375, "beta": 120.85}, "sites": [["Cu", "4i", 0.0571, 0, 0.3377], ["Cu", "4i", 0.2835, 0, 0.4266], ["Cu", "4i", 0.3819, 0, 0.8398], ["Se", "4i", 0.1648, 0, 0.7052], ["S", "2a", 0, 0, 0]], "relaxed_in": "r²SCAN", "starting_structure": "a calculated one from the Alexandria database"}, "values": {"band_gap_eV": 0.48, "gap_type": "indirect", "valence_top_at": "near k = (0.89, 0, −0.2)", "conduction_bottom_at": "zone-boundary point k = (0.5, 0.5, 0)", "least_direct_gap_eV": 0.65, "least_direct_gap_at": "zone-boundary point k = (1, 0, −0.5)", "band_gap_with_spin_orbit_eV": 0.48, "least_direct_gap_with_spin_orbit_eV": 0.66}, "ground_state": {"method": "r²SCAN", "program": "dft", "energy_above_hull_meV_per_atom": 86, "band_gap_eV": 0.0, "magnetic_order": "none"}, "run_times": {"this_property": ["HSE06 single point with band energies, 4 runs (9 atoms): from 13 s (72 k-points, bands at 5 k-points) to 40 s (72 k-points, bands at 6 k-points) on 16 vCPUs, summing to 2.1 min.", "HSE06 single point, 2 runs (9 atoms): 11 s (108 k-points) and 27 s (72 k-points) on 16 vCPUs.", "r²SCAN+SOC single point with band energies (9 atoms, 189 k-points, with a search for the band edges over many further k-points): 37 s on 16 vCPUs (Intel Xeon).", "HSE06+SOC single point with band energies, 2 runs (9 atoms, 72 k-points): 2.9 min (bands at 3 k-points) and 3.5 min (bands at 5 k-points) on 32 vCPUs (Intel Xeon).", "Together these used 4.3 vCPU-hours."]}}